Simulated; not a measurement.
{"film": "amorphous In–Al oxide (In:Al = 2:1)", "defect": "one added H", "series": "Added H atoms in amorphous In–Al oxide (In:Al = 2:1), from site to site", "method": "Plane-wave PAW DFT in our DFT code, at the one k-point (¼, ¼, ¼) and at the film's own fixed lattice. r²SCAN found the structures, with the middle of a smooth cutoff at 330 eV in the searches and then at 540 eV. HSE06, DD-PBE0 and HISS are single points at those structures, at 510 eV. DD-PBE0 has 1/ε∞ = 0.284 of exact exchange, by the film's calculated ε∞, and HISS is a double range-separated hybrid. An even number of electrons was relaxed without spin, and then tested for a lower magnetic state in r²SCAN, but in the hybrids only at saddles with a narrow gap. \"HSE06, relaxed\" is no single point, but has each structure converged again in HSE06. At each charge DFT relaxed starting structures about the site, and for a full shell that stayed there a learned potential proposed more. The lowest form at the site was taken, which needn't be the lowest in the cell. Where hops were searched, it then settled, step by step, into any lower minimum that it reaches with its electrons kept, either over less than 0.2 eV or, if that minimum is no hop away, by a way no higher than its lowest hop. Values are for the settled form unless they say otherwise. H was searched throughout one sphere, of radius 3.5 Å about an O, so its forms lie at different places. At +1 it's a hydroxyl. At −1 it was searched as H⁻ on metal, and separately as a hydroxyl beside two electrons that metals trap within 4.2 Å of the H, and a level takes the lower of those in each method unless it says otherwise. That second search mostly began by drawing two metals together as the O between them made way, or by making room for a lone pair on any Sn, Sb or Ge. It had no learned potential, hops or settling, so how fast its form arises is unknown, and charge 0 wasn't started from it. A hop moves an O or H by over 1.5 Å to another site, or changes what an H is bonded to. It keeps any trapped electrons at every minimum and saddle on its way, and in r²SCAN has a barrier back of at least 0.15 eV. Its barrier is r²SCAN's highest saddle over the start, with no zero-point energy or correction for images. Where it has several, those within 0.1 eV of that one were tested too, and some lower ones, as where its prefactor is large. Its rate adds the waiting time over any of them that lengthens the wait by a quarter or more in some method. An untested one may still be the slowest. A rate is along that one way, and counts no time in any minimum but the start. A hop's end may fall further. A single hop may be undone, so these aren't the activation energies of diffusion. Climbing-image nudged elastic bands (NEBs) ran towards the likeliest neighbouring minima. A saddle was sought at each hump, and any that converged was relaxed down both sides, until saddles, or NEBs with no hump, joined the two ends, or a few rounds had run. The lowest hops found are given, with each sort of end in turn. Rates are from harmonic transition-state theory with quantum modes and no thermal expansion, times Skodje and Truhlar's tunnelling factor for a parabolic barrier. A prefactor is one saddle's rate divided by exp(−barrier/kT), so it includes the zero-point energy, which the barrier leaves out. Every method's rate has r²SCAN's prefactor, in which any other mode within 15 cm⁻¹ of zero counts as 15. The modes are the whole cell's, at the lower cutoff. Structures and charges are r²SCAN's. A metal counts as bonded to O and to H within 2.65 and 2.45 Å for In and 2.35 and 2.2 Å for Al. A bond to O is broken or made if it passes that by 0.15 Å on both sides. Coordinates are in Å from the O, the vacant site, the H or the middle of two H.", "film's_making": "The film is modelled by 6 cubic and periodic cells of 150 atoms, with no surface and no hydrogen of their own. They're fully oxidised (In at +3, Al at +3), so no cation dopes them, and they have no carriers. A learned potential cooled each from a melt, at 30 K/ps from 1,900 to 700 K, at no pressure. Its cations began mixed at random, and cells so small can't show whether they would separate. r²SCAN relaxed the cells to zero pressure, though a cube keeps a shear stress, mostly of 1 to 2 GPa, and aged them: it put a vacancy (neutral, and +2) or a proton at each O, or a hydride beside each metal atom, relaxed, undid that and relaxed again, and kept forms that were over 0.04 eV lower with no O–O or metal–metal bond. A wider search can still find lower ones. A sputtered or ALD film isn't made so, and its structure may differ.", "known_errors": "A random sample of defects was repeated, across some tens of amorphous oxides of In or Sn with various other cations. At the same structures, 55 r²SCAN barriers differed in VASP by 0.04 eV (root mean square; 5% of their mean). Against the RPA at the same structures, 227 barriers differed by 14% of their mean in r²SCAN, 8% in HSE06, 7% in DD-PBE0 and 18% in HISS (root mean squares). On average r²SCAN's were 7% lower, and HISS's 7% higher. The following tests are of the same methods in amorphous In–Ga–Zn oxides, and not in this film. At 34 sites r²SCAN's search was repeated with twice the effort and another seed. Of their 50 lowest barriers, 37 stayed within 0.05 eV. The rest moved by a median of 24%, and three several-fold, mostly as the defect began in another form. At the full cutoff and with opposite finite differences, 12 hops' r²SCAN prefactors moved by 0.08 of a decade (root mean square; 20%), but the harmonic approximation itself wasn't tested. Converged again in cells eight times as large, in r²SCAN at the lower cutoff, 61 barriers moved by 0.10 eV (root mean square; 12% of their mean), and most where the defect rearranges the film widely. Nine more had saddles whose filled level lay over r²SCAN's conduction edge or within 0.3 eV of it, and at least four of those ionised. Even with their electrons kept at the defect, the nine fell by 25% on average (17% in HSE06 at those structures), and two by over 75%. ", "lab_check": "Nothing that this method gives for defects in this film has been checked against measurements. Against six measured amorphous oxides with Sn or Mg, HSE06's gaps were on average 31% too narrow, and HISS's and DD-PBE0's 12 and 15% off (root mean squares). What follows is of the same method in oxides of In, Ga and Zn alone. We found no measurement of single hops in a film, or of H⁻'s, so only H⁺'s long-range diffusion was tested. For H⁺ in crystalline In₂O₃, HSE06's diffusivity at 450 °C was 6 times the measured one, within our bar of 30 times, but its activation energy was 44% (0.21 eV) too high, which misses our bar of 25%. In amorphous InGaZnO₄, HSE06's diffusivity (a geometric mean of eight cells) was off from four measured ones by a factor of 12 (from the logarithms' root mean square), within the bar of 30, being about 12 times too low at 100 °C and 19 times too high at 400. Its activation energy was 54% (0.44 eV) over the slope through those four, which misses the bar of 25%, and the other methods' were 46 to 68% over. The search was widened after the first comparison, in which HSE06 had a factor of 14 and 61%. The four are from one study, by way of a later paper's figure, of films rich in H whose ratio we took to be 1:1:1, and don't lie on one line: deuterium's slope up to 200 °C is 0.89 eV, and H's from 300 °C is 1.29. In crystalline ZnO, where we set no bar as measured slopes disagree, HSE06's diffusivity at 300 °C was about 85 times two measured ones, which traps may lower. Models of films' anneals and transistors' drift that were built on like calculations have missed their tests against measurements.", "cell": {"atoms": "In40 Al20 O90", "side_Å": 12.32, "film's_density_g/cm³": 5.73}, "site": "cell 4, site 121, an O that was chosen at random, apart from its cell's others", "charges": [{"charge": "+1", "start": {"hydrogen_is": "a hydroxyl", "hydrogen": [{"nearest_O_Å": 0.974, "next_O_Å": 1.96, "between_those_O_Å": 2.78, "nearest_O's_metals": "Al at 1.98 Å (6 O), In at 2.12 Å (5 O)", "Bader_charge_e": 0.6}]}, "search": "18 relaxations at neighbouring places, 58 NEBs and 68 saddles", "hops": [{"hop": "the proton moves to another O", "saddles_on_the_way": 1, "H_moves_Å": [1.04], "film's_change": {"furthest_move": "O by 1.04 Å", "move_over_0.5_Å": "2 O", "bonds_broken": "1 In–O and 2 Al–O", "bonds_made": "2 In–O"}, "saddle": {"its_unstable_mode_moves_most": "H", "hydrogen": [{"nearest_O_Å": 1.17, "next_O_Å": 1.28, "between_those_O_Å": 2.41, "nearest_O's_metals": "Al at 1.91 Å (5 O), In at 2.09 Å (5 O)", "Bader_charge_e": 0.62}], "atoms_within_3.5_Å_of_the_moving_H_xyz": "H 0.00 0.00 0.00; O -0.68 -0.03 0.95; O 1.08 0.05 -0.69; Al 0.77 -0.87 1.85; O -1.47 1.10 -1.64; O 0.93 -2.31 0.79; O 1.49 0.85 2.03; In 2.22 1.71 0.18; In 1.58 -2.03 -1.20; In -1.62 2.35 0.02; In 0.53 0.98 -2.66; O -0.24 -1.89 -2.30; In -2.63 -0.64 1.41; O 0.21 3.44 0.23", "imaginary_wavenumber_cm⁻¹": 757}, "end": {"hydrogen_is": "a hydroxyl", "hydrogen": [{"nearest_O_Å": 0.979, "next_O_Å": 2.01, "between_those_O_Å": 2.84, "nearest_O's_metals": "In at 2.24 Å (5 O), In at 2.29 Å (6 O), In at 2.31 Å (7 O)", "Bader_charge_e": 0.59}]}, "end_over_the_start_eV": {"r²SCAN": -0.01, "HSE06": 0.08, "DD-PBE0": 0.07, "HISS": 0.08, "HSE06, relaxed": 0.1}, "barrier_eV": {"r²SCAN": 0.37, "HSE06": 0.4, "DD-PBE0": 0.4, "HISS": 0.43, "HSE06, relaxed": 0.4}, "barrier's_range_across_methods": {"eV": 0.06, "percent_of_their_mean": 15}, "zero-point_change_eV": -0.12, "rates": {"100 °C": {"prefactor_THz": 230.0, "log10_of_the_rate_per_second": {"r²SCAN": 9.4, "HSE06": 9.0, "DD-PBE0": 8.9, "HISS": 8.5, "HSE06, relaxed": 9.0}, "range_in_decades": 0.8, "H's_rate_over_D's": 4.2}, "250 °C": {"prefactor_THz": 70.0, "log10_of_the_rate_per_second": {"r²SCAN": 10.3, "HSE06": 10.0, "DD-PBE0": 10.0, "HISS": 9.7, "HSE06, relaxed": 10.0}, "range_in_decades": 0.6, "H's_rate_over_D's": 2.8}, "400 °C": {"prefactor_THz": 38.0, "log10_of_the_rate_per_second": {"r²SCAN": 10.8, "HSE06": 10.6, "DD-PBE0": 10.6, "HISS": 10.4, "HSE06, relaxed": 10.6}, "range_in_decades": 0.5, "H's_rate_over_D's": 2.3}}}, {"hop": "the proton moves to another O", "saddles_on_the_way": 1, "H_moves_Å": [1.08], "film's_change": {"furthest_move": "O by 0.72 Å", "move_over_0.5_Å": "5 O and 1 Al", "bonds_broken": "2 In–O and 1 Al–O", "bonds_made": "3 In–O"}, "saddle": {"its_unstable_mode_moves_most": "H", "hydrogen": [{"nearest_O_Å": 1.165, "next_O_Å": 1.31, "between_those_O_Å": 2.42, "nearest_O's_metals": "Al at 1.85 Å (4 O), In at 2.24 Å (6 O), In at 2.31 Å (6 O)", "Bader_charge_e": 0.62}], "atoms_within_3.5_Å_of_the_moving_H_xyz": "H 0.00 0.00 0.00; O -0.14 0.63 -0.97; O 0.12 -0.19 1.29; In -0.33 2.16 0.66; O 2.53 -0.39 0.13; O -2.14 -1.42 0.15; Al 1.70 -0.92 1.83; Al -1.04 0.36 -2.56; In -1.59 -1.16 2.07; In 1.91 0.63 -2.04; O 1.00 -2.18 -1.73; In -0.93 -2.67 -1.10; O -2.28 2.06 1.58; O -2.38 -0.80 -2.42; Al -3.32 -0.61 -0.91", "imaginary_wavenumber_cm⁻¹": 857}, "end": {"hydrogen_is": "a hydroxyl", "hydrogen": [{"nearest_O_Å": 0.981, "next_O_Å": 1.98, "between_those_O_Å": 2.71, "nearest_O's_metals": "Al at 1.87 Å (4 O), In at 2.29 Å (6 O), In at 2.36 Å (6 O)", "Bader_charge_e": 0.62}]}, "end_over_the_start_eV": {"r²SCAN": 0.35, "HSE06": 0.4, "DD-PBE0": 0.39, "HISS": 0.37, "HSE06, relaxed": 0.39}, "barrier_eV": {"r²SCAN": 0.52, "HSE06": 0.6, "DD-PBE0": 0.62, "HISS": 0.68, "HSE06, relaxed": 0.59}, "barrier's_range_across_methods": {"eV": 0.16, "percent_of_their_mean": 26}, "zero-point_change_eV": -0.14, "rates": {"100 °C": {"prefactor_THz": 1400.0, "log10_of_the_rate_per_second": {"r²SCAN": 8.1, "HSE06": 7.0, "DD-PBE0": 6.8, "HISS": 6.0, "HSE06, relaxed": 7.1}, "range_in_decades": 2.1, "H's_rate_over_D's": 3.2}, "250 °C": {"prefactor_THz": 440.0, "log10_of_the_rate_per_second": {"r²SCAN": 9.7, "HSE06": 8.9, "DD-PBE0": 8.7, "HISS": 8.1, "HSE06, relaxed": 8.9}, "range_in_decades": 1.5, "H's_rate_over_D's": 2.4}, "400 °C": {"prefactor_THz": 240.0, "log10_of_the_rate_per_second": {"r²SCAN": 10.5, "HSE06": 9.9, "DD-PBE0": 9.8, "HISS": 9.3, "HSE06, relaxed": 9.9}, "range_in_decades": 1.2, "H's_rate_over_D's": 2.1}}}, {"hop": "the proton moves to another O", "saddles_on_the_way": 3, "H_moves_Å": [4.02], "film's_change": {"furthest_move": "In by 0.84 Å", "move_over_0.5_Å": "1 In, 5 O and 1 Al", "bonds_broken": "3 In–O and 1 Al–O", "bonds_made": "3 In–O"}, "saddle": {"its_unstable_mode_moves_most": "H", "hydrogen": [{"nearest_O_Å": 1.004, "next_O_Å": 1.68, "between_those_O_Å": 2.53, "nearest_O's_metals": "In at 2.13 Å (5 O), In at 2.21 Å (6 O)", "Bader_charge_e": 0.6}], "atoms_within_3.5_Å_of_the_moving_H_xyz": "H 0.00 0.00 0.00; O -0.93 -0.07 0.38; O 0.86 -0.38 -1.39; In -1.14 -1.67 -1.00; In -1.31 2.10 0.29; O 0.69 2.45 -0.36; O 2.24 -1.77 0.55; In 0.64 1.51 -2.43; Al 2.50 -1.06 -1.23; O -1.41 1.99 -1.83; In 0.66 -2.63 1.51; In 2.48 1.82 0.64; O 1.31 1.83 2.35; Al -1.94 -0.86 2.50; O -1.39 -2.42 1.85; O -0.63 0.07 3.29; O 0.02 -3.34 -0.52", "imaginary_wavenumber_cm⁻¹": 69}, "end": {"hydrogen_is": "a hydroxyl", "hydrogen": [{"nearest_O_Å": 0.973, "next_O_Å": 2.4, "between_those_O_Å": 2.73, "nearest_O's_metals": "In at 2.13 Å (4 O), In at 2.26 Å (6 O), Al at 2.34 Å (5 O)", "Bader_charge_e": 0.57}]}, "end_over_the_start_eV": {"r²SCAN": 0.54, "HSE06": 0.61, "DD-PBE0": 0.6, "HISS": 0.59, "HSE06, relaxed": 0.6}, "barrier_eV": {"r²SCAN": 0.81, "HSE06": 0.97, "DD-PBE0": 0.98, "HISS": 1.08, "HSE06, relaxed": 0.96}, "barrier's_range_across_methods": {"eV": 0.27, "percent_of_their_mean": 28}, "zero-point_change_eV": -0.05, "rates": {"100 °C": {"prefactor_THz": 11.0, "log10_of_the_rate_per_second": {"r²SCAN": 2.1, "HSE06": 0.0, "DD-PBE0": -0.3, "HISS": -1.6, "HSE06, relaxed": 0.1}, "range_in_decades": 3.7, "H's_rate_over_D's": 1.2}, "250 °C": {"prefactor_THz": 7.9, "log10_of_the_rate_per_second": {"r²SCAN": 5.1, "HSE06": 3.6, "DD-PBE0": 3.4, "HISS": 2.4, "HSE06, relaxed": 3.7}, "range_in_decades": 2.6, "H's_rate_over_D's": 1.1}, "400 °C": {"prefactor_THz": 6.7, "log10_of_the_rate_per_second": {"r²SCAN": 6.7, "HSE06": 5.6, "DD-PBE0": 5.5, "HISS": 4.7, "HSE06, relaxed": 5.7}, "range_in_decades": 2.0, "H's_rate_over_D's": 1.1}}}]}, {"charge": "−1", "start": {"hydrogen_is": "H on metal", "hydrogen": [{"nearest_O_Å": 2.536, "its_metals": "In at 1.88 Å (4 O), In at 2.05 Å (5 O)", "Bader_charge_e": -0.45}]}, "search": "42 relaxations at neighbouring places, 16 NEBs and 20 saddles", "ionising": "It can give electrons to the conduction band, as it becomes a hydroxyl. In r²SCAN the lowest such way found has its top 0.64 eV over the start. That is only an upper bound, and has no rate, since the band lies well over its true edge at this k-point. That way is lower than any hop that was found at this charge, so in r²SCAN it would probably ionise first.", "hops": [{"hop": "H moves among the metals", "saddles_on_the_way": 2, "H_moves_Å": [3.27], "film's_change": {"furthest_move": "O by 1.19 Å", "move_over_0.5_Å": "6 O and 1 In", "bonds_broken": "4 In–O", "bonds_made": "4 In–O and 1 Al–O"}, "saddle": {"its_unstable_mode_moves_most": "H", "hydrogen": [{"nearest_O_Å": 2.361, "its_metals": "In at 1.82 Å (5 O), In at 2.23 Å (4 O)", "Bader_charge_e": -0.42}], "atoms_within_3.5_Å_of_the_moving_H_xyz": "H 0.00 0.00 0.00; In -1.76 -0.39 -0.17; In 1.67 0.31 -1.44; O 2.20 -0.84 0.22; O -0.86 -1.77 1.38; O -1.24 0.66 -1.96; O 1.20 2.14 -0.63; In -0.79 2.53 -0.98; In 1.15 -2.61 0.43; O -2.14 1.93 0.48; In 1.81 2.11 1.33; O 1.23 -2.59 -1.88", "imaginary_wavenumber_cm⁻¹": 179}, "end": {"hydrogen_is": "H on metal", "hydrogen": [{"nearest_O_Å": 2.536, "its_metals": "In at 1.89 Å (5 O), In at 2.00 Å (4 O)", "Bader_charge_e": -0.47}]}, "end_over_the_start_eV": {"r²SCAN": 0.48, "HSE06": 0.5, "DD-PBE0": 0.51, "HISS": 0.56, "HSE06, relaxed": 0.47}, "barrier_eV": {"r²SCAN": 0.8, "HSE06": 0.83, "DD-PBE0": 0.85, "HISS": 0.93, "HSE06, relaxed": 0.81}, "barrier's_range_across_methods": {"eV": 0.13, "percent_of_their_mean": 16}, "zero-point_change_eV": -0.05, "rates": {"100 °C": {"prefactor_THz": 400.0, "log10_of_the_rate_per_second": {"r²SCAN": 3.8, "HSE06": 3.4, "DD-PBE0": 3.1, "HISS": 2.0, "HSE06, relaxed": 3.7}, "range_in_decades": 1.8, "H's_rate_over_D's": 1.2}, "250 °C": {"prefactor_THz": 360.0, "log10_of_the_rate_per_second": {"r²SCAN": 6.8, "HSE06": 6.6, "DD-PBE0": 6.4, "HISS": 5.6, "HSE06, relaxed": 6.8}, "range_in_decades": 1.3, "H's_rate_over_D's": 1.1}, "400 °C": {"prefactor_THz": 340.0, "log10_of_the_rate_per_second": {"r²SCAN": 8.5, "HSE06": 8.3, "DD-PBE0": 8.2, "HISS": 7.6, "HSE06, relaxed": 8.5}, "range_in_decades": 1.0, "H's_rate_over_D's": 1.1}}}, {"hop": "from H on metal to a hydroxyl", "saddles_on_the_way": 2, "H_moves_Å": [2.45], "film's_change": {"furthest_move": "O by 0.88 Å", "move_over_0.5_Å": "8 O and 1 In", "bonds_broken": "5 In–O", "bonds_made": "7 In–O"}, "saddle": {"its_unstable_mode_moves_most": "H", "hydrogen": [{"nearest_O_Å": 1.716, "its_metals": "In at 1.70 Å (4 O)", "Bader_charge_e": -0.17}], "atoms_within_3.5_Å_of_the_moving_H_xyz": "H 0.00 0.00 0.00; In 1.24 -0.91 -0.72; O -1.65 0.25 0.39; O 1.40 -2.19 1.23; O 2.29 0.79 -1.66; O 0.26 0.04 2.93; In -2.35 -1.80 -0.09; In -2.37 1.36 -1.19; In -1.82 0.89 2.30; O 0.93 -1.19 -2.91; O -0.96 -2.99 -1.06; Al 1.04 -1.53 2.80", "imaginary_wavenumber_cm⁻¹": 155}, "end": {"hydrogen_is": "a hydroxyl", "hydrogen": [{"nearest_O_Å": 1.008, "next_O_Å": 2.85, "between_those_O_Å": 3.1, "nearest_O's_metals": "In at 2.09 Å (5 O), In at 2.14 Å (5 O), In at 2.45 Å (6 O)", "Bader_charge_e": 0.47}], "trapped_electrons": {"of_the_highest_filled_level": "In with 4 O has 24% (and gains 0.84 e)"}}, "end_over_the_start_eV": {"r²SCAN": 0.78, "HSE06": 0.64, "DD-PBE0": 0.65, "HISS": 0.7, "HSE06, relaxed": 0.63}, "barrier_eV": {"r²SCAN": 1.19, "HSE06": 1.05, "DD-PBE0": 1.02, "HISS": 0.96, "HSE06, relaxed": 1.07}, "barrier's_range_across_methods": {"eV": 0.23, "percent_of_their_mean": 22}, "zero-point_change_eV": 0.0, "rates": {"100 °C": {"prefactor_THz": 5.2, "log10_of_the_rate_per_second": {"r²SCAN": -3.3, "HSE06": -1.5, "DD-PBE0": -1.1, "HISS": -0.2, "HSE06, relaxed": -1.7}, "range_in_decades": 3.1, "H's_rate_over_D's": 1.3}, "250 °C": {"prefactor_THz": 6.2, "log10_of_the_rate_per_second": {"r²SCAN": 1.4, "HSE06": 2.6, "DD-PBE0": 2.9, "HISS": 3.6, "HSE06, relaxed": 2.5}, "range_in_decades": 2.2, "H's_rate_over_D's": 1.2}, "400 °C": {"prefactor_THz": 6.7, "log10_of_the_rate_per_second": {"r²SCAN": 4.0, "HSE06": 4.9, "DD-PBE0": 5.2, "HISS": 5.7, "HSE06, relaxed": 4.8}, "range_in_decades": 1.7, "H's_rate_over_D's": 1.2}}, "notes": ["At the end, in r²SCAN, the highest filled level lies over the conduction edge or within 0.3 eV of it, so in a larger cell the band may take its electrons."]}]}], "note_on_the_runs": "A run of rough relaxations has up to four, with the time of all and the steps of the longest.", "run_times": ["rough r²SCAN relaxations of a search, in our DFT code, 18 runs (151 atoms): 139 to 777 s each on 4 vCPUs (AMD EPYC, AMD EPYC 9755, Intel Xeon).", "rough r²SCAN bands, with their saddles and descents, in our DFT code, 74 runs (151 atoms): 133 to 4,991 s each on 4 vCPUs (AMD EPYC, AMD EPYC 9755, Intel Xeon).", "r²SCAN saddle search and single point, in our DFT code, 6 runs (151 atoms): 178 to 215 s each on 8 vCPUs (AMD EPYC).", "single points in HSE06, DD-PBE0, HISS, with the search for lower states, in our DFT code, 10 runs (151 atoms): 35 to 45 s each on one H100.", "HSE06 saddle search and single point, in our DFT code, 5 runs (151 atoms): 28 to 39 s each on one H100.", "r²SCAN relaxation and single point, in our DFT code, 5 runs (151 atoms): 155 to 277 s each on 8 vCPUs (AMD EPYC, Intel Xeon).", "HSE06 relaxation and single point, in our DFT code, 5 runs (151 atoms): 20 to 30 s each on one H100.", "the whole cell's rough r²SCAN force constants, by finite differences, in our DFT code, 7 runs (151 atoms): 142 to 185 s each on one H100."]}